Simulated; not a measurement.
{"formula": "AuAlS2", "space_group": "R-3m", "property": "Seebeck coefficient against doping and temperature", "of": {"carriers": "electrons"}, "method": {"name": "Boltzmann equation at a constant relaxation time, on r²SCAN's bands with spin–orbit coupling", "program": "The DFT code and BoltzTraP2 26.3.1", "known_error": "In our only tests with gaps over 1 eV in r²SCAN, on three oxides and TiCoSb, whose gaps reach 2.2 eV, it fell short of all 14 measured coefficients, typically by a third."}, "notes": ["BoltzTraP2 interpolated the bands from 529 k-points that symmetry leaves distinct, and misses further points near the edges by about 1 meV.", "Each mass is that of one parabolic band with as many electrons and the same conductivity or Seebeck coefficient.", "The values without an axis are for grains of all orientations side by side.", "While one sign of carrier conducts, the coefficient depends on how the relaxation time changes with energy, and not on its length. The second set of values has scattering in proportion to the density of states, which in doped crystals missed measurements by more, nearly always falling short, and sometimes had the wrong sign.", "The highest power factor is sought among the dopings of 10¹⁷ to 10²¹ per cm³ that give the coefficient the carriers' own sign, and leave the Fermi level within 0.5 eV of the gap.", "Doping only moves the Fermi level in the static crystal's bands, which is crude at 10²¹ per cm³. Phonon drag and polarons are left out, and whether the crystal can be so doped or so heated isn't calculated.", "The remaining notes are on the crystal's structure and ground state.", "The gap in r²SCAN is typically 20 to 30% too narrow, by our tests."], "values": {"net_doping_per_cm3": [1e+18, 1e+19, 1e+20, 1e+21], "seebeck_coefficient_microvolt_per_K": {"300 K": [-458, -264, -97, -23], "600 K": [-546, -349, -164, -48], "900 K": [-598, -401, -210, -73]}, "seebeck_coefficient_with_scattering_by_density_of_states_microvolt_per_K": {"300 K": [-412, -221, -69, -8], "600 K": [-501, -305, -126, -17], "900 K": [-551, -353, -166, -28]}, "seebeck_coefficient_by_axis_microvolt_per_K": {"a": {"300 K": [-457, -262, -96, -22], "600 K": [-544, -346, -161, -44], "900 K": [-595, -397, -206, -66]}, "c": {"300 K": [-464, -269, -102, -26], "600 K": [-554, -357, -172, -57], "900 K": [-609, -412, -221, -87]}}, "conductivity_over_relaxation_time_1e18_per_ohm_m_s": {"300 K": [0.088, 0.88, 8.6, 73], "600 K": [0.086, 0.85, 8.4, 72], "900 K": [0.083, 0.83, 8.2, 71]}, "conductivity_over_relaxation_time_by_axis_1e18_per_ohm_m_s": {"a": {"300 K": [0.1, 1.0, 9.7, 77], "600 K": [0.097, 0.96, 9.4, 76], "900 K": [0.092, 0.92, 9.0, 74]}, "c": {"300 K": [0.062, 0.62, 6.4, 65], "600 K": [0.064, 0.64, 6.4, 65], "900 K": [0.064, 0.64, 6.5, 66]}}, "fermi_level_above_the_conduction_band_bottom_eV": {"300 K": [-0.07, -0.01, 0.09, 0.45], "600 K": [-0.2, -0.08, 0.07, 0.44], "900 K": [-0.35, -0.17, 0.04, 0.43]}, "conductivity_mass_in_electron_masses": {"300 K": [0.32, 0.32, 0.33, 0.39], "600 K": [0.33, 0.33, 0.34, 0.39], "900 K": [0.34, 0.34, 0.35, 0.4]}, "seebeck_mass_in_electron_masses": {"300 K": [0.76, 0.76, 0.75, 0.77], "600 K": [0.75, 0.75, 0.75, 0.81], "900 K": [0.75, 0.75, 0.75, 0.83]}, "highest_power_factor_over_relaxation_time_1e10_W_per_m_K2_s": {"300 K": 8.6, "600 K": 23, "900 K": 41}, "doping_at_that_power_factor_per_cm3": {"300 K": 5e+19, "600 K": 1e+20, "900 K": 3e+20}, "seebeck_coefficient_at_that_power_factor_microvolt_per_K": {"300 K": -135, "600 K": -140, "900 K": -136}, "gap_of_these_bands_eV": 1.93}, "structure": {"cell": {"a": 3.541, "c": 21.426}, "sites": [["Au", "3a", 0, 0, 0], ["Al", "3b", 0, 0, 0.5], ["S", "6c", 0, 0, 0.1074]], "relaxed_in": "r²SCAN", "starting_structure": "a calculated one from the Open Quantum Materials Database"}, "ground_state": {"method": "r²SCAN", "program": "dft", "energy_above_hull_meV_per_atom": 0, "magnetic_order": "none"}, "notes_on_the_results": {"notes": ["The bands have a gap of 1.93 eV, against a gap of 2.00 eV without spin–orbit coupling.", "Within 0.3 eV of their bottom, the conduction bands have minima at the zone-boundary point k = (0.5, 0, 0.5) (3 valleys). Here k is in the reciprocal axes of the conventional cell. Valleys with a barrier of under 15 meV between them count as one."]}, "run_times": {"this_property": ["r²SCAN+SOC single point with band energies (4 atoms, 196 k-points, bands at 66 k-points): 19 s on 4 vCPUs (Intel Xeon).", "r²SCAN+SOC single point with band energies, 2 runs (4 atoms, 196 k-points): 18 s (bands at 283 k-points) and 18 s (bands at 220 k-points) on 16 vCPUs (Intel Xeon).", "BoltzTraP2, band interpolation and Boltzmann transport (4 atoms, 5 bands, 529 irreducible k-points): 9 s on 4 vCPUs (AMD EPYC).", "BoltzTraP2, band interpolation and search for valleys (4 atoms, 5 bands, 529 irreducible k-points): 6 s on 4 vCPUs (AMD EPYC).", "Together these used 12 vCPU-minutes."]}}